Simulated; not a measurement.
{"formula": "KBr2F", "space_group": "P4/mmm", "property": "orbital make-up of the electronic states", "method": {"name": "r²SCAN+rVV10, with Löwdin's projections of the states", "program": "our DFT code", "known_error": "In our tests on 61 crystals, our DFT code and VASP agreed within 0.05 eV on a centre and 1 point on a share nine times in ten, but another choice of orbitals often changes a share by 10 to 60% of itself, and typically moves a centre by 0.1 eV, or by 0.3 for an early metal's d and 0.7 for a metal's p."}, "notes": ["Our DFT code projects the states on free atoms' orbitals, made orthogonal by Löwdin's method, and our own script averages over energy, so counts and shares are approximate.", "A shell's centre is the mean energy of the middle 80% of its filled states, over all its element's atoms, and its marks are the means around their 10% and 90% points. Its count includes its share of the bonds, so a formally empty shell has one too.", "What a shell has below the lowest energy that is counted, as in the 2s bands of N, O and F, is left out, so its count can be short.", "Energies are from the valence-band top, and states are counted down to −12 eV, or −17 for K 3p. A shell may have gaps between its marks, so its centre is a mean and needn't be a level. Weight in a distant band can pull a mark far out, and the centre too.", "The shares of the highest filled and the lowest empty state are means over any states that are degenerate with them. Those within 0.3 eV can differ, since a flatter band nearby can outweigh that state.", "The rest of the states lies in shells that aren't named, such as most elements' outer s, or in no orbital, as between the atoms. Most metals' empty p shells aren't projected on, so their neighbours' counts and shares take in part of that weight.", "These states are calculated without spin–orbit coupling, which would split Br 4p.", "The remaining notes are on the crystal's structure and ground state.", "The gap of a halide in r²SCAN+rVV10 is typically 25 to 35% too narrow, by our tests."], "values": {"filled_shells": {"K 3p": {"electrons_per_atom": 6.0, "centre_eV": -12.28, "lower_mark_eV": -12.4, "upper_mark_eV": -12.2}, "Br 4p": {"electrons_per_atom": 4.9, "centre_eV": -2.32, "lower_mark_eV": -4.9, "upper_mark_eV": -0.5}, "F 2p": {"electrons_per_atom": 5.7, "centre_eV": -2.95, "lower_mark_eV": -4.1, "upper_mark_eV": -1.9}}, "shares_within_0.3_eV_of_the_valence_band_top_percent": {"Br 4p": 97, "F 2p": 2}, "shares_within_0.3_eV_of_the_conduction_band_bottom_percent": {"Br 4p": 82, "F 2p": 2, "the rest": 17}, "shares_of_the_highest_filled_state_percent": {"Br 4p": 97, "F 2p": 3}, "shares_of_the_lowest_empty_state_percent": {"Br 4p": 78, "the rest": 22}}, "structure": {"cell": {"a": 3.808, "c": 7.314}, "sites": [["K", "1a", 0, 0, 0], ["Br", "2h", 0.5, 0.5, 0.3393], ["F", "1c", 0.5, 0.5, 0]], "relaxed_in": "r²SCAN+rVV10", "starting_structure": "a calculated one, made by putting other elements into a structure from the Materials Project or the Crystallography Open Database and relaxing it with the learned potential PET-OMat"}, "ground_state": {"method": "r²SCAN+rVV10", "program": "our DFT code", "energy_above_hull_meV_per_atom": 25, "magnetic_order": "none"}, "notes_on_the_results": {"notes": ["The highest energy at which K 3p holds most of the states is −12.07 eV, and the next band begins 6.25 eV above that."]}, "run_times": {"this_property": ["Our DFT code, r²SCAN+rVV10 single point with density of states (4 atoms, 196 k-points, 1,800-point k-mesh for the density of states): 6 s on 4 vCPUs (AMD EPYC)."]}}